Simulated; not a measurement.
{"formula": "KAcSiS4", "space_group": "P2_1/m", "property": "relaxed structure and formation energy", "method": {"name": "r²SCAN+rVV10", "program": "dft", "known_error": "On compounds with a large volume per atom in our tests, it missed measured formation enthalpies by 0.06 eV per atom and volumes by 1.7% on average."}, "notes": ["A learned potential took the relaxation's first steps, and DFT finished it. No distortion of lower symmetry was looked for, except any that an order of spins or orbitals brings, so the crystal may be unstable against one.", "The values with spin–orbit coupling rest on a further run, with no atom moved. All the others leave it out.", "The hull is built from a list of measured and predicted phases of these elements, in the same method. Most of those were relaxed by a learned potential and then loosely by DFT, which in a few left the potential's cell as it was.", "A label such as S1 counts that element's sites, in the structure's order.", "The formation energy is relative to bcc K, fcc Ac, diamond Si and orthorhombic S₈.", "Our list of phases has no other structure of this formula, so none was compared.", "Actinium has no stable isotope, so this crystal is radioactive.", "The gap in r²SCAN+rVV10 is typically 20 to 30% too narrow, by our tests."], "structure": {"cell": {"a": 6.686, "b": 6.636, "c": 8.691, "beta": 107.13}, "sites": [["K", "2e", 0.2169, 0.25, 0.4315], ["Ac", "2e", 0.2669, 0.25, 0.9488], ["Si", "2e", 0.7047, 0.25, 0.8003], ["S", "2e", 0.8723, 0.25, 0.0536], ["S", "2e", 0.9028, 0.25, 0.653], ["S", "4f", 0.4993, 0.0016, 0.2411]], "relaxed_in": "r²SCAN+rVV10", "before_relaxation": {"source": "a calculated one from the Alexandria database", "space_group": "P2_1/m", "cell": {"a": 6.785, "b": 6.691, "c": 8.95, "beta": 106}, "sites": [["K", "2e", 0.2284, 0.25, 0.4368], ["Ac", "2e", 0.2648, 0.25, 0.9484], ["Si", "2e", 0.7113, 0.25, 0.8099], ["S", "2e", 0.876, 0.25, 0.0534], ["S", "2e", 0.9083, 0.25, 0.6637], ["S", "4f", 0.4912, 0.0006, 0.2294]]}}, "values": {"formation_energy_eV_per_atom": -1.726, "energy_above_hull_meV_per_atom": 0, "cohesive_energy_eV_per_atom": 4.85, "band_gap_eV": 3.27, "gap_is_direct": false, "least_direct_gap_eV": 3.28, "density_g_per_cm3": 3.81, "volume_Å3_per_atom": 26.32, "magnetic_order": "none", "formation_energy_with_spin_orbit_eV_per_atom": -1.723, "band_gap_with_spin_orbit_eV": 3.26, "least_direct_gap_with_spin_orbit_eV": 3.28, "dimensions_of_bonding": 3, "is_polar": false, "nearest_neighbours_Å": {"Si–S": 2.1, "Ac–S": 2.97, "K–S": 3.24}, "neighbours": {"K": "8 S at 3.24 to 3.44 Å", "Ac": "8 S at 2.97 to 3.44 Å [1 more S at 3.88 Å]", "Si": "4 S (1 at 2.10, 2 at 2.12 and 1 at 2.16 Å) [SiS₄ tetrahedron, angles 104 to 113°]", "S1": "1 Si at 2.16 Å, 3 Ac (1 at 3.03 and 2 at 3.44 Å) and 1 K at 3.41 Å", "S2": "1 Si at 2.10 Å, 1 Ac at 2.97 Å and 3 K (1 at 3.24 and 2 at 3.44 Å)", "S3": "1 Si at 2.12 Å, 2 Ac at 3.04 and 3.08 Å and 2 K at 3.30 and 3.36 Å"}, "shortest_distances_of_other_pairs_Å": {"Ac–Si": 3.53, "K–Si": 3.84}, "lowest_mixture_of_other_formulas": [{"formula": "Ac2SiS5", "space_group": "P2_1/c", "share_of_atoms": 0.571, "formation_energy_eV_per_atom": -1.977, "structure_is_by_analogy": true}, {"formula": "K2SiS3", "space_group": "C2/m", "share_of_atoms": 0.429, "formation_energy_eV_per_atom": -1.309, "structure_is_by_analogy": true}], "energy_above_that_mixture_meV_per_atom": -35}, "notes_on_the_results": {"notes": ["Through its 8 S, Ac shares edges with 4 Ac and 4 Si, and corners with 2 Ac. Through its 4 S, Si shares edges with 4 Ac. That count leaves out K.", "The relaxed crystal is itself among the listed phases, one built by analogy with a form of KLaSiS₄.", "No moments survive from a start with parallel spins.", "The band gap is indirect, from Γ to the zone-boundary point k = (0.5, 0, 0). The least direct gap lies at the zone-boundary point k = (0.5, 0, 0). Here k is in the reciprocal axes of the conventional cell."]}, "run_times": {"relaxation_and_ground_state": ["The learned potential PET-MAD, first guess at the structure, which DFT may not use (14 atoms): 10 s on 4 vCPUs (AMD EPYC).", "r²SCAN+rVV10 single point, 2 runs (14 atoms): 31 s (3×3×3 k-mesh) and 1.8 min (24 k-points, spin-polarised) on 4 vCPUs (Intel Xeon).", "r²SCAN+rVV10 single point (14 atoms, 120 k-points): 13 s on 16 vCPUs (AMD EPYC).", "r²SCAN+rVV10 relaxation (14 atoms, 24 k-points, 8 steps): 54 s on 16 vCPUs (AMD EPYC).", "r²SCAN+rVV10 single point with band energies, 2 runs (14 atoms, 24 k-points): 11 s (bands at 47 k-points) and 17 s (bands at 85 k-points) on 16 vCPUs (AMD EPYC).", "r²SCAN+rVV10+SOC single point with band energies (14 atoms, 3×3×3 k-mesh, bands at 13 k-points): 40 s on 16 vCPUs (AMD EPYC).", "Together these used 46 vCPU-minutes."]}}